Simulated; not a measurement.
{"formula": "ZnMn3O(PO4)3", "space_group": "P2_1/m", "property": "band gap", "method": {"name": "HSE06, without phonons or spin–orbit coupling", "program": "dft", "known_error": "In our tests on 44 magnetic insulators of 3d metals, HSE06 missed the measured gap, mostly an edge of absorption, by 0.7 eV on average, and was usually too wide."}, "notes": ["The least direct gap is taken within one spin.", "HSE06's band edges were sought on its k-mesh, at points where the ground state's bands lie at or near their edges, and where its own levels pointed to a narrower gap. So a place that symmetry doesn't fix is usually taken from those bands, and is only rough.", "Coordinates of k are in the reciprocal axes of the conventional cell.", "The remaining notes are on the crystal's structure and ground state.", "r²SCAN+U can choose the wrong magnetic order, or give one to a crystal that really has none."], "caution": "The crystal's structure or ground state is in some doubt; see the notes after the results.", "structure": {"cell": {"a": 7.578, "b": 6.102, "c": 10.535, "beta": 99.17}, "sites": [["Zn", "2e", 0.3771, 0.25, 0.8732], ["Mn", "2a", 0, 0, 0], ["Mn", "2e", 0.3585, 0.25, 0.204], ["Mn", "2e", 0.7688, 0.25, 0.4509], ["P", "2e", 0.2068, 0.25, 0.4739], ["P", "2e", 0.6892, 0.25, 0.1324], ["P", "2e", 0.7229, 0.25, 0.7688], ["O", "2e", 0.0159, 0.25, 0.4061], ["O", "2e", 0.1166, 0.25, 0.0838], ["O", "2e", 0.337, 0.25, 0.3751], ["O", "2e", 0.4956, 0.25, 0.0527], ["O", "2e", 0.6513, 0.25, 0.269], ["O", "2e", 0.7699, 0.25, 0.6361], ["O", "2e", 0.894, 0.25, 0.8708], ["O", "4f", 0.2199, 0.5336, 0.8972], ["O", "4f", 0.2548, 0.0533, 0.5643], ["O", "4f", 0.3996, 0.5598, 0.201]], "relaxed_in": "r²SCAN+U (U = 1.7 eV on Mn)", "starting_structure": "a calculated one from the Materials Project"}, "values": {"band_gap_eV": 2.44, "gap_type": "indirect", "valence_top_at": "near k = (0.01, 0.35, 0.49)", "conduction_bottom_at": "zone-boundary point k = (0.5, 0, 0)", "least_direct_gap_eV": 2.54, "least_direct_gap_at": "near k = (0.01, 0.35, 0.49)", "sizes_of_the_largest_moments_within_atomic_spheres_μB": {"Mn": 3.43}}, "ground_state": {"method": "r²SCAN+U", "program": "dft", "energy_above_hull_meV_per_atom": 61, "band_gap_eV": 0.88, "magnetic_order": "ferrimagnetic", "kind_of_order_is_decided_in_this_method": false}, "notes_on_the_results": {"notes": ["Both edges belong to the majority spin.", "The remaining notes are on the crystal's structure and ground state.", "The magnetic order is undecided, since the lowest states are too close to rank with confidence."]}, "run_times": {"this_property": ["HSE06 single point with band energies (40 atoms, 18 k-points, bands at 9 k-points, spin-polarised): 2.1 min on 16 vCPUs (AMD EPYC)."]}}